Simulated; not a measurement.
{"formula": "GaCrF5", "space_group": "C2/c", "property": "Bader charges", "method": {"name": "r²SCAN+U (U = 1 eV on Cr), with Bader's analysis of the density", "program": "our DFT code", "known_error": "In our tests on over 100 crystals, our DFT code's and VASP's mean charges of an element differed by 0.01 e in the median, and by about 0.3 e at most, in perchlorates, where our DFT code's match a calculation with all the electrons."}, "notes": ["A Bader charge is not an oxidation state: in a salt it's usually smaller, and in an alloy it also counts how the atoms share the space.", "Our own script averages the atoms' charges, and gives any maximum of the density on a bond between two like atoms of a non-metal or metalloid to those atoms.", "The remaining notes are on the crystal's structure and ground state.", "In our tests on five chlorides and bromides, the gap in r²SCAN with a U was up to 1.5 eV too narrow. We have tested no fluoride, whose gap may be several eV too narrow.", "r²SCAN+U can choose the wrong magnetic order, or give one to a crystal that really has none."], "values": {"mean_charges_e": {"Ga": 2.24, "Cr": 1.65, "F": -0.78}, "mean_basin_volumes_Å3": {"Ga": 6.3, "Cr": 10.9, "F": 14.5}}, "structure": {"cell": {"a": 8.5, "b": 6.272, "c": 7.484, "beta": 116.08}, "sites": [["Ga", "4a", 0, 0, 0], ["Cr", "4e", 0, 0.4842, 0.25], ["F", "4e", 0, 0.0324, 0.25], ["F", "8f", 0.008, 0.2992, 0.9898], ["F", "8f", 0.2453, 0.0146, 0.6236]], "relaxed_in": "r²SCAN+U (U = 1 eV on Cr)", "starting_structure": "a calculated one from the Alexandria database"}, "ground_state": {"method": "r²SCAN+U", "program": "our DFT code", "energy_above_hull_meV_per_atom": 60, "magnetic_order": "antiferromagnetic"}, "run_times": {"this_property": ["Our DFT code, r²SCAN+U single point with Bader charges (14 atoms, 245 k-points, spin-polarised): 38 s on 16 vCPUs (AMD EPYC)."]}}